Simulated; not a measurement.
{"series": "On fluorinated β-Ga₂O₃(010), with 11.6 F per nm², AlL₃ hands one L to one Ga atom, and leaves with one of the surface's halogen atoms", "what_changes": "the ligand L", "about": "These values are gathered from the members' own records, and the series may have further members that aren't given here. A pair of members is compared in the methods that have both. The methods disagree on it if two put it in opposite orders, each by more than any stated margin, and it's otherwise too close to tell if one is within that margin. Signs are counted likewise. A percentage is null where the mean size is within the margin. Agreement between methods doesn't show that they're right.", "quantities": [{"quantity": "the largest rise on the whole way from the reactants to the products, any desorption included, in eV", "methods_and_checks": ["A model of a step in thermal atomic layer etching. Materials and reagents are varied systematically, so this pair needn't be a known or workable etch. A star marks what is bound to the surface. Each gas is the one written molecule, though some would condense or form dimers, as those of Al and Ga do strongly. Plane-wave PAW DFT on slabs in the DFT code, with no zero-point terms. A learned potential proposed the structures, r²SCAN+rVV10 converged them, and any other method is a single point on those. This sort missed our check against the temperatures at which chlorosilanes begin to exchange Cl for F on fluoride powders, which tests only an order. Over 14 cases, the path's highest point over the free reagent in r²SCAN+rVV10 put 16 of 22 like pairs (73%) in the measured order, where the mark was 75% and chance gives 50%. No other reagent or sort of surface was tested. Si(CH₃)₄, which doesn't react, lay above SiCl₄ on 5 of the 5 fluorides that have both values, where the mark was 5 of 6. No single step's measured barrier was found. RPBE has no dispersion term, so can put a state that dispersion binds, as it does a large adsorbed molecule, far too high. The methods' agreement is therefore also counted without it. A search with twice the effort and another seed led DFT to a highest saddle or a product over 0.1 eV lower in 8 of 28 repeated cases (by up to 1.19 eV), and to another sort of outcome in 3. On bare oxides alone, it found a lower one in 4 of 7. "], "members": [{"member": "CH₃", "note": "F* + Al(CH₃)₃ → CH₃* + AlF(CH₃)₂. Al goes to a bridging F that isn't bonded to that Ga atom. The path starts with the metal atom's site already opened, whose barrier is unknown. In r²SCAN+rVV10 this path's own products lie 1.1 eV above the saddle. Its path's highest saddle is another motion's. It's on the prepared surface, which can rebuild to a lower form. In r²SCAN+rVV10 it is the leaving molecule's desorption (with any later settling of the surface), after the exchange, from the most strongly bound state that a separate search found, into which no path was calculated. Along the path alone it's 1.81 eV. Its own record lists a doubt. DFT also found a path with no barrier, whose end or products lie higher.", "r²SCAN+rVV10": 2.54, "HSE06-D3(BJ)": 2.2, "rev-vdW-DF2": 1.91, "RPBE": 0.57, "ωB97M-V": 2.47}, {"member": "Cl", "note": "F* + AlCl₃ → Cl* + AlFCl₂. Al goes to a bridging F that isn't bonded to that Ga atom. In r²SCAN+rVV10 this path's own products lie 1.2 eV above the saddle. No path was converged up to one of its minima, so a higher saddle may lie there. It's on the prepared surface, which can rebuild to a lower form. In r²SCAN+rVV10 it is the leaving molecule's desorption (with any later settling of the surface), after the exchange, from the most strongly bound state that a separate search found, into which no path was calculated. Along the path alone it's 2.09 eV. Its own record lists a doubt.", "r²SCAN+rVV10": 2.59, "HSE06-D3(BJ)": 2.45, "rev-vdW-DF2": 2.13, "RPBE": 1.11, "ωB97M-V": 2.51}, {"member": "C₂H₅", "note": "F* + Al(C₂H₅)₃ → C₂H₅* + AlF(C₂H₅)₂. Al goes to a bridging F that isn't bonded to that Ga atom. In r²SCAN+rVV10 this path's own products lie 1.3 eV above the saddle. Its path's highest saddle is another motion's. It's on the prepared surface, which can rebuild to a lower form. In r²SCAN+rVV10 it is the leaving molecule's desorption (with any later settling of the surface), after the exchange, from the most strongly bound state that a separate search found, into which no path was calculated. Along the path alone it's 1.95 eV. Its own record lists a doubt. ", "HSE06-D3(BJ)": 2.13, "rev-vdW-DF2": 1.85, "RPBE": 0.7}]}, {"quantity": "the adsorption energy, in eV", "methods_and_checks": ["A model of a step in thermal atomic layer etching. Materials and reagents are varied systematically, so this pair needn't be a known or workable etch. A star marks what is bound to the surface. Each gas is the one written molecule, though some would condense or form dimers, as those of Al and Ga do strongly. Plane-wave PAW DFT on slabs in the DFT code, with no zero-point terms. A learned potential proposed the structures, r²SCAN+rVV10 converged them, and any other method is a single point on those. This sort missed our check against the temperatures at which chlorosilanes begin to exchange Cl for F on fluoride powders, which tests only an order. Over 14 cases, the path's highest point over the free reagent in r²SCAN+rVV10 put 16 of 22 like pairs (73%) in the measured order, where the mark was 75% and chance gives 50%. No other reagent or sort of surface was tested. Si(CH₃)₄, which doesn't react, lay above SiCl₄ on 5 of the 5 fluorides that have both values, where the mark was 5 of 6. No single step's measured barrier was found. RPBE has no dispersion term, so can put a state that dispersion binds, as it does a large adsorbed molecule, far too high. The methods' agreement is therefore also counted without it. A search with twice the effort and another seed led DFT to a highest saddle or a product over 0.1 eV lower in 8 of 28 repeated cases (by up to 1.19 eV), and to another sort of outcome in 3. On bare oxides alone, it found a lower one in 4 of 7. "], "members": [{"member": "CH₃", "note": "F* + Al(CH₃)₃ → CH₃* + AlF(CH₃)₂. The gas is bound as an adduct, by its Al to the surface's F. A ligand has all but passed to the surface. It's on the prepared surface, which can rebuild to a lower form. Its own record lists a doubt.", "r²SCAN+rVV10": -2.4, "HSE06-D3(BJ)": -2.41, "rev-vdW-DF2": -2.13, "RPBE": -1.32, "ωB97M-V": -2.32}, {"member": "Cl", "note": "F* + AlCl₃ → Cl* + AlFCl₂. The gas is bound as an adduct, by its Al to the surface's F. It's on the prepared surface, which can rebuild to a lower form. Its own record lists a doubt.", "r²SCAN+rVV10": -2.55, "HSE06-D3(BJ)": -2.47, "rev-vdW-DF2": -2.15, "RPBE": -1.06, "ωB97M-V": -2.47}, {"member": "C₂H₅", "note": "F* + Al(C₂H₅)₃ → C₂H₅* + AlF(C₂H₅)₂. The gas is bound as an adduct, by its Al to the surface's F. A ligand has all but passed to the surface. It's on the prepared surface, which can rebuild to a lower form. Its own record lists a doubt.", "r²SCAN+rVV10": -2.78, "HSE06-D3(BJ)": -2.78, "rev-vdW-DF2": -2.43, "RPBE": -1.12, "ωB97M-V": -2.72}], "agreement": {"margin": 0.03, "all methods but RPBE": {"on_each_member's_sign": {"agree": 3, "disagree": 0}, "on_each_pair's_order": {"agree": 2, "disagree": 0, "too_close_to_tell": 1}}, "all methods": {"on_each_member's_sign": {"agree": 3, "disagree": 0}, "on_each_pair's_order": {"agree": 1, "disagree": 2}}, "HSE06-D3(BJ) against r²SCAN+rVV10": {"on_each_member's_sign": {"agree": 3, "disagree": 0}, "on_each_pair's_order": {"agree": 3, "disagree": 0}, "mean_difference": 0.0233, "mean_absolute_difference_as_percent_of_the_mean_size": 1.2, "mean_absolute_difference_in_changes_between_members_as_percent_of_their_mean_size": 23.7}, "rev-vdW-DF2 against r²SCAN+rVV10": {"on_each_member's_sign": {"agree": 3, "disagree": 0}, "on_each_pair's_order": {"agree": 2, "disagree": 0, "too_close_to_tell": 1}, "mean_difference": 0.34, "mean_absolute_difference_as_percent_of_the_mean_size": 13.2, "mean_absolute_difference_in_changes_between_members_as_percent_of_their_mean_size": 34.2}, "ωB97M-V against r²SCAN+rVV10": {"on_each_member's_sign": {"agree": 3, "disagree": 0}, "on_each_pair's_order": {"agree": 3, "disagree": 0}, "mean_difference": 0.0733, "mean_absolute_difference_as_percent_of_the_mean_size": 2.8, "mean_absolute_difference_in_changes_between_members_as_percent_of_their_mean_size": 5.3}, "RPBE against r²SCAN+rVV10": {"on_each_member's_sign": {"agree": 3, "disagree": 0}, "on_each_pair's_order": {"agree": 1, "disagree": 2}, "mean_difference": 1.41, "mean_absolute_difference_as_percent_of_the_mean_size": 54.7, "mean_absolute_difference_in_changes_between_members_as_percent_of_their_mean_size": 152.6}}}, {"quantity": "the reaction energy, in eV", "methods_and_checks": ["A model of a step in thermal atomic layer etching. Materials and reagents are varied systematically, so this pair needn't be a known or workable etch. A star marks what is bound to the surface. Each gas is the one written molecule, though some would condense or form dimers, as those of Al and Ga do strongly. Plane-wave PAW DFT on slabs in the DFT code, with no zero-point terms. A learned potential proposed the structures, r²SCAN+rVV10 converged them, and any other method is a single point on those. This sort missed our check against the temperatures at which chlorosilanes begin to exchange Cl for F on fluoride powders, which tests only an order. Over 14 cases, the path's highest point over the free reagent in r²SCAN+rVV10 put 16 of 22 like pairs (73%) in the measured order, where the mark was 75% and chance gives 50%. No other reagent or sort of surface was tested. Si(CH₃)₄, which doesn't react, lay above SiCl₄ on 5 of the 5 fluorides that have both values, where the mark was 5 of 6. No single step's measured barrier was found. RPBE has no dispersion term, so can put a state that dispersion binds, as it does a large adsorbed molecule, far too high. The methods' agreement is therefore also counted without it. A search with twice the effort and another seed led DFT to a highest saddle or a product over 0.1 eV lower in 8 of 28 repeated cases (by up to 1.19 eV), and to another sort of outcome in 3. On bare oxides alone, it found a lower one in 4 of 7. "], "members": [{"member": "CH₃", "note": "F* + Al(CH₃)₃ → CH₃* + AlF(CH₃)₂. It's on the prepared surface, which can rebuild to a lower form. Its own record lists a doubt.", "r²SCAN+rVV10": -1.12, "HSE06-D3(BJ)": -1.35, "rev-vdW-DF2": -1.34, "RPBE": -1.49, "ωB97M-V": -1.11}, {"member": "Cl", "note": "F* + AlCl₃ → Cl* + AlFCl₂. It's on the prepared surface, which can rebuild to a lower form. Its own record lists a doubt.", "r²SCAN+rVV10": -0.62, "HSE06-D3(BJ)": -0.69, "rev-vdW-DF2": -0.63, "RPBE": -0.43, "ωB97M-V": -0.61}, {"member": "C₂H₅", "note": "F* + Al(C₂H₅)₃ → C₂H₅* + AlF(C₂H₅)₂. It's on the prepared surface, which can rebuild to a lower form. Its own record lists a doubt.", "r²SCAN+rVV10": -1.22, "HSE06-D3(BJ)": -1.44, "rev-vdW-DF2": -1.44, "RPBE": -1.51, "ωB97M-V": -1.2}], "agreement": {"margin": 0.03, "all methods but RPBE": {"on_each_member's_sign": {"agree": 3, "disagree": 0}, "on_each_pair's_order": {"agree": 3, "disagree": 0}}, "all methods": {"on_each_member's_sign": {"agree": 3, "disagree": 0}, "on_each_pair's_order": {"agree": 2, "disagree": 0, "too_close_to_tell": 1}}, "HSE06-D3(BJ) against r²SCAN+rVV10": {"on_each_member's_sign": {"agree": 3, "disagree": 0}, "on_each_pair's_order": {"agree": 3, "disagree": 0}, "mean_difference": -0.173, "mean_absolute_difference_as_percent_of_the_mean_size": 17.6, "mean_absolute_difference_in_changes_between_members_as_percent_of_their_mean_size": 26.7}, "rev-vdW-DF2 against r²SCAN+rVV10": {"on_each_member's_sign": {"agree": 3, "disagree": 0}, "on_each_pair's_order": {"agree": 3, "disagree": 0}, "mean_difference": -0.15, "mean_absolute_difference_as_percent_of_the_mean_size": 15.2, "mean_absolute_difference_in_changes_between_members_as_percent_of_their_mean_size": 35.0}, "ωB97M-V against r²SCAN+rVV10": {"on_each_member's_sign": {"agree": 3, "disagree": 0}, "on_each_pair's_order": {"agree": 3, "disagree": 0}, "mean_difference": 0.0133, "mean_absolute_difference_as_percent_of_the_mean_size": 1.4, "mean_absolute_difference_in_changes_between_members_as_percent_of_their_mean_size": 1.7}, "RPBE against r²SCAN+rVV10": {"on_each_member's_sign": {"agree": 3, "disagree": 0}, "on_each_pair's_order": {"agree": 2, "disagree": 0, "too_close_to_tell": 1}, "mean_difference": -0.157, "mean_absolute_difference_as_percent_of_the_mean_size": 28.7, "mean_absolute_difference_in_changes_between_members_as_percent_of_their_mean_size": 93.3}}}]}